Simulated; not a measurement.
{"material": "amorphous Al₄₆Ba₂₀Mg₁₉Si₁₅ oxynitride with 16% N", "nominal_atomic_percent": {"Al": 20.2, "Ba": 8.78, "Mg": 8.34, "N": 8.98, "O": 47.12, "Si": 6.59}, "how_its_cells_were_made": "The learned potential PET-MAD-S 1.6 cooled 6 melts of about 101 atoms (starting temperature 3300 to 4200 K) at 72 to 91 K/ps, with its pressure corrected to DFT's, to 45% of their starting temperature, and then to 300 K in a few ps. VASP, in r²SCAN+rVV10 without spin, then relaxed each glass's atoms and volume at 0 K. Springs kept the hot anions from pairing. So fast a quench leaves more disorder than a real glass has, and the composition may really crystallise or unmix.", "cell": "Number 1 of 6. One cell's values scatter about the glass's.", "atoms_in_the_cell": {"Al": 21, "Ba": 9, "Mg": 8, "N": 9, "O": 49, "Si": 7}, "structure": {"method": "A learned potential's quench, last relaxed in r²SCAN+rVV10 by our DFT code.", "cubic_cell_side_angstrom": 11.235, "positions_angstrom": {"Al": [[5.79, 2.74, 10.85], [11.16, 4.44, 4.04], [9.4, 0.93, 10.39], [9.16, 4.09, 6.2], [6.2, 11.23, 6.8], [6.1, 8.53, 8.98], [0.96, 7.83, 8.78], [8.18, 2.71, 0.87], [9.54, 1.26, 7.5], [6.5, 7.24, 3.12], [7.73, 4.35, 3.59], [9.52, 9.14, 3.28], [6.47, 0.2, 0.04], [7.84, 9.21, 5.17], [3.52, 3.78, 1.63], [4.58, 1.64, 8.72], [2.06, 1.86, 3.45], [7.89, 10.55, 8.68], [4.96, 4.9, 4.4], [10.32, 9.59, 0.4], [0.03, 10.73, 8.72]], "Ba": [[2.11, 0.28, 0.51], [9.97, 1.23, 3.46], [11.09, 3.9, 9.35], [9.46, 6.1, 1.4], [1.2, 9.89, 4.95], [3.54, 5.23, 8.59], [4.3, 8.34, 5.95], [6.17, 5.96, 0.01], [5.55, 1.13, 3.34]], "Mg": [[1.07, 6.88, 3.53], [7.58, 3.33, 8.84], [2.37, 3.91, 5.6], [5.85, 3.4, 6.39], [3.65, 6.99, 2.82], [9.44, 6.89, 4.86], [9.85, 8.85, 6.9], [7.45, 6.36, 7.56]], "N": [[0.18, 1.24, 8.24], [1.04, 5.39, 5.13], [3.32, 9.22, 0.68], [2.12, 6.79, 1.45], [9.51, 9.91, 4.94], [7.95, 11.11, 10.37], [4.92, 1.34, 6.88], [9.33, 4.85, 4.51], [6.29, 3.64, 4.41]], "O": [[9.11, 2.13, 9.04], [4.22, 4.66, 6.04], [8.3, 6.26, 9.53], [10.39, 7.83, 8.8], [6.0, 10.09, 8.17], [8.51, 3.36, 2.39], [7.62, 4.37, 7.17], [2.15, 7.53, 10.02], [9.53, 2.38, 6.16], [7.41, 3.64, 10.79], [9.63, 10.57, 7.97], [3.84, 4.89, 2.99], [1.05, 9.46, 8.12], [5.35, 7.82, 1.88], [5.22, 1.07, 10.29], [2.08, 4.1, 0.68], [1.88, 3.3, 7.44], [5.65, 7.04, 8.21], [1.36, 6.43, 7.75], [0.13, 5.63, 11.1], [0.7, 8.97, 0.46], [2.22, 0.69, 6.68], [0.74, 2.9, 3.96], [3.28, 2.13, 2.19], [9.25, 8.25, 11.14], [6.44, 10.2, 5.41], [7.68, 0.66, 7.43], [3.21, 2.16, 4.83], [5.68, 8.51, 10.65], [5.34, 6.7, 4.31], [9.7, 1.98, 0.49], [5.52, 3.18, 8.97], [4.75, 3.88, 0.39], [2.86, 1.56, 9.07], [7.77, 8.37, 3.53], [10.93, 7.49, 6.06], [3.83, 10.84, 5.0], [6.68, 1.72, 0.99], [0.33, 5.16, 2.44], [7.18, 5.76, 2.52], [7.92, 8.68, 8.86], [1.25, 0.39, 3.06], [10.45, 7.65, 3.26], [2.59, 7.93, 4.18], [5.7, 10.42, 1.24], [9.73, 10.18, 1.92], [10.35, 5.1, 7.14], [8.11, 7.75, 6.21], [10.74, 10.9, 10.44]], "Si": [[4.94, 9.04, 0.8], [2.09, 8.11, 0.36], [1.22, 5.42, 1.04], [0.34, 6.06, 6.49], [1.72, 1.73, 7.86], [3.59, 0.92, 5.86], [9.02, 7.7, 9.64]]}}, "density": {"method": "The volume that VASP's r²SCAN+rVV10 gave after the learned potential's quench.", "known_error": "It was 4% from the measured density (root mean square) in 45 oxide glasses and dense films.", "g_per_cm3": 3.63}, "thermal_conductivity": {"method": "Calculated by the harmonic theory of Allen and Feldman, in r²SCAN+rVV10 without spin, by our plane-wave PAW DFT code. That relaxed the cell's atoms again at its volume, to 0.003 eV/Å, and found its force constants by perturbation theory, at 500 eV and Γ. They were interpolated to 4×4×4 wavevectors, with the long-ranged forces of the Born charges. A mode's diffusivity sums its couplings to the others by the heat flux, and we gave that sum's delta function a Gaussian's standard deviation of 1.3 meV, which is four spacings of the lower half of the modes. The modes have Bose–Einstein statistics, and the structure is frozen at every temperature. Anharmonicity, the long free paths of sound waves, any electrons' heat and a film's interfaces are left out.", "known_error": "It usually reads low, and it failed its check on films. For about 55 bulk oxide glasses at room temperature, it gave a median 0.8 of the measured value, and 0.65 to 1.1 for eight in ten. About a quarter of those were measured as diffusivities, which we multiplied by our own heat capacities. For 19 oxide and nitride films the median was 0.8 too, but that range was 0.5 to 1.6, and it predicted the changes between one laboratory's films no better than assuming none. In–Zn and In–Ga–Zn oxides read 0.45 to 0.75, and no oxide of Hf or Zr could be checked. Other temperatures are nearly unchecked, and the cold values can be much lower still, as Si₃N₄'s was at 100 K.", "at_300_k_w_per_m_k": 0.769, "along_x_y_and_z_at_300_k_w_per_m_k": [0.808, 0.736, 0.761], "by_temperature_w_per_m_k": {"100 K": 0.355, "150 K": 0.513, "200 K": 0.628, "250 K": 0.709, "300 K": 0.769, "400 K": 0.845, "500 K": 0.889, "600 K": 0.916}}, "dielectric_response": {"method": "Perturbation theory in r²SCAN+rVV10 by our DFT code, on a shifted 2×2×2 mesh, with the ions' part from the harmonic modes at Γ. One soft mode can dominate that part in a cell.", "known_error": "These weren't themselves checked against measurements. In 356 oxide cells both constants were a median 2% above those of a method in VASP, whose static constant erred by about 25% against measured oxides. That one was 1.6 to 1.8 times too high for five of nine films with much La or Zr, and only 0.4 to 0.6 of the four highest measured constants, those of Nb₂O₅, SrTa₂O₆, LaLuO₃ and a bismuth borate.", "electronic_dielectric_constant": 3.02, "static_dielectric_constant": 9.65, "mean_born_charges_e": {"Al": 2.53, "Ba": 2.65, "Mg": 1.97, "N": -2.16, "O": -1.92, "Si": 2.99}}, "run_times": ["r²SCAN+rVV10 relaxation, perturbation theory with a field and Allen–Feldman sums in our DFT code (103 atoms): 485 s on 16 vCPUs (AMD EPYC)."]}